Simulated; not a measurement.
{"material": "amorphous Si₆₆Mg₃₄ oxynitride with 21% N", "family": "silicate glasses and oxynitrides", "design": {"base": "Si", "second": "Mg", "second_percent": 34, "third": null, "third_percent": 0, "fourth": null, "fourth_percent": 0, "nitrogen": 21}, "nominal_atomic_percent": {"Mg": 13.59, "N": 12.61, "O": 47.43, "Si": 26.38}, "method": "One cell of this glass, which learned potentials quenched from the melt and DFT then relaxed. One cell's values scatter about the glass's. Springs kept the hot anions from pairing. So fast a quench leaves more disorder than a real glass has, and the composition may really crystallise or unmix. VASP then calculated the cells in r²SCAN+rVV10 at one k-point, without spin. A cell counts as relaxed if no force is over 0.15 eV/Å. A learned potential proposes how the ions follow a strain or a field, and directions in which it slides are pinned. That can leave one cell's modulus a fifth too high. The moduli are Voigt's averages, an upper bound. Neighbours are counted within 1.32 times the cation's usual distance to its three nearest anions, and their means are over the cations. The mean bond length averages each kind of bond's median. The formation energy is from the elements' crystals and molecules, whose runs had their own cutoff and k-meshes, with no correction. The electrons' responses are plain r²SCAN's. The spectrum is of independent electrons on a finer mesh, with the empty bands raised by HSE06's shift. Tauc's line is fitted where α is 30,000 to 200,000 per cm, and no gap is given where it ends well below the cells' lowest transitions. The index is at 633 nm, from ε∞ in a finite field, with that spectrum's dispersion.", "check_against_measurements": {"summary": "Against measurements on dense films and bulk glasses of oxides and oxynitrides, this method's mean error, and its root-mean-square error in a change, were: density 1% low and 5% (45 cases); Young's modulus 18% low and 21% (29 cases); index 1% high and 3% (34 cases); dielectric constant κ 3% low and 37% (76 cases); Tauc gap 13% low and 23% (31 cases, and 1 with no value). Over amorphous materials of all sorts, they were 1% high and 2% for 50 bond lengths, and 1% high and 13% for 53 coordination numbers. No formation energy or thermal conductivity was compared.", "properties": {"density": {"bar": "met", "least_change_taken_as_resolved": "12%"}, "Young's modulus": {"bar": "missed, with an error in a change of 21% (23% among films), against a bar of 11% and 64% for predicting no change", "least_change_taken_as_resolved": "26%"}, "refractive index": {"bar": "missed, with an error in a change of 4.1% among films, against a bar of 3.5% and 19% for predicting no change", "least_change_taken_as_resolved": "7%"}, "dielectric constant κ": {"bar": "missed, with an error in a change of 37% (45% among films), against a bar of 15% and 90% for predicting no change", "least_change_taken_as_resolved": "57%"}, "Tauc gap": {"bar": "missed, with an error in a change of 23%, against a bar of 9% and 39% for predicting no change", "least_change_taken_as_resolved": "26%"}, "mean bond length": {"bar": "missed, with an error in a change of 2.7% among films, against a bar of 2% and 22% for predicting no change", "least_change_taken_as_resolved": "4%"}, "mean coordination number": {"bar": "missed, with an error in a change of 13% (15% among films), against a bar of 10% and 69% for predicting no change", "least_change_taken_as_resolved": "17%"}}}, "atoms_in_the_cell": {"Mg": 13, "N": 12, "O": 47, "Si": 26}, "density_g_per_cm3": 2.855, "youngs_modulus_gpa": 130.897, "mean_coordination": 4.282, "mean_bond_length_angstrom": 1.809, "formation_energy_ev_per_atom": -2.541, "static_dielectric_constant": 7.039, "refractive_index": 1.68, "tauc_gap_ev": 6.031, "bulk_modulus_gpa": 98.037, "shear_modulus_gpa": 51.233, "electronic_dielectric_constant": 2.777, "hse06_gap_between_levels_at_gamma_ev": 5.186, "failures": [], "structure_from_the_learned_potential": {"cubic_cell_side_angstrom": 10.48, "positions_angstrom": {"Mg": [[2.479, 10.159, 5.196], [7.456, 5.588, 0.056], [9.292, 9.771, 9.747], [3.777, 0.066, 8.097], [2.485, 7.505, 0.302], [8.551, 9.404, 2.241], [1.873, 4.412, 6.635], [4.859, 1.014, 3.535], [3.031, 6.919, 7.587], [7.729, 7.239, 5.543], [3.898, 4.929, 9.729], [9.615, 10.17, 4.823], [1.579, 1.732, 8.782]], "N": [[1.718, 3.336, 4.721], [5.232, 5.521, 3.512], [6.252, 9.512, 1.772], [2.102, 8.44, 4.102], [4.186, 3.891, 5.956], [2.548, 5.744, 3.463], [7.013, 7.8, 3.726], [6.314, 2.094, 6.971], [5.549, 9.928, 7.578], [6.346, 5.653, 6.088], [1.317, 6.444, 6.035], [3.52, 0.889, 1.905]], "O": [[2.002, 3.439, 2.016], [2.848, 0.408, 9.803], [6.761, 3.87, 0.367], [5.952, 1.313, 10.294], [3.546, 1.959, 7.736], [0.901, 2.723, 7.092], [3.687, 6.03, 0.95], [4.145, 8.894, 0.307], [7.906, 5.327, 3.255], [9.471, 2.581, 5.155], [3.822, 6.635, 5.603], [4.823, 6.296, 8.435], [0.768, 0.696, 5.261], [6.414, 6.731, 1.325], [7.802, 10.054, 8.469], [6.386, 8.227, 9.864], [3.589, 1.284, 5.081], [10.015, 4.928, 8.69], [4.101, 2.988, 3.318], [10.326, 9.552, 2.973], [8.747, 2.964, 2.386], [0.479, 10.353, 8.915], [8.394, 3.549, 7.095], [1.939, 9.181, 1.351], [0.93, 6.06, 10.454], [1.25, 3.291, 9.915], [0.012, 8.159, 7.71], [2.332, 9.614, 7.071], [9.183, 5.433, 1.097], [5.151, 3.595, 8.81], [2.296, 5.17, 8.474], [4.2, 3.239, 0.593], [2.222, 8.065, 8.989], [8.321, 0.456, 3.546], [9.312, 7.973, 0.312], [6.986, 7.693, 7.454], [6.484, 1.619, 2.292], [8.275, 0.223, 0.688], [5.119, 9.8, 4.364], [4.529, 7.814, 2.532], [0.588, 7.215, 2.125], [9.152, 6.09, 6.575], [9.498, 8.21, 5.347], [8.159, 0.742, 6.281], [7.475, 5.516, 8.57], [7.104, 2.648, 4.544], [0.01, 4.755, 3.217]], "Si": [[10.196, 6.756, 0.848], [6.576, 8.936, 8.427], [6.231, 6.208, 7.643], [9.082, 4.521, 2.509], [5.642, 2.932, 10.281], [6.667, 6.325, 2.987], [3.384, 2.829, 4.817], [0.521, 2.249, 5.586], [3.953, 6.17, 2.553], [3.127, 10.226, 0.749], [1.129, 8.66, 2.75], [5.586, 8.239, 0.825], [10.34, 7.267, 6.353], [4.945, 5.375, 5.257], [3.375, 2.554, 1.856], [4.829, 2.83, 7.322], [6.839, 0.527, 7.302], [1.556, 4.331, 3.307], [8.778, 4.95, 7.682], [6.749, 0.551, 1.047], [7.816, 1.936, 3.262], [0.981, 4.746, 9.41], [1.261, 9.126, 8.203], [5.723, 8.814, 3.33], [2.34, 6.915, 4.763], [7.919, 2.422, 5.985]]}}, "structure_relaxed_by_dft": {"cubic_cell_side_angstrom": 10.457, "positions_angstrom": {"Mg": [[2.458, 10.143, 5.185], [7.435, 5.592, 0.045], [9.27, 9.767, 9.735], [3.756, 0.054, 8.075], [2.495, 7.485, 0.292], [8.521, 9.379, 2.237], [1.862, 4.412, 6.627], [4.85, 1.022, 3.536], [3.036, 6.911, 7.56], [7.723, 7.236, 5.529], [3.912, 4.93, 9.7], [9.584, 10.151, 4.807], [1.574, 1.727, 8.767]], "N": [[1.706, 3.333, 4.714], [5.225, 5.505, 3.501], [6.241, 9.494, 1.764], [2.098, 8.43, 4.09], [4.175, 3.887, 5.951], [2.544, 5.734, 3.45], [7.015, 7.784, 3.715], [6.302, 2.085, 6.95], [5.53, 9.891, 7.556], [6.347, 5.645, 6.062], [1.327, 6.429, 6.029], [3.505, 0.878, 1.911]], "O": [[1.99, 3.435, 2.006], [2.829, 0.4, 9.778], [6.74, 3.878, 0.373], [5.942, 1.309, 10.255], [3.533, 1.952, 7.731], [0.892, 2.724, 7.083], [3.702, 6.026, 0.936], [4.136, 8.87, 0.304], [7.899, 5.307, 3.25], [9.441, 2.585, 5.136], [3.822, 6.622, 5.585], [4.824, 6.294, 8.409], [0.757, 0.699, 5.244], [6.407, 6.714, 1.328], [7.78, 10.036, 8.46], [6.371, 8.178, 9.839], [3.581, 1.28, 5.085], [10.01, 4.937, 8.673], [4.084, 2.981, 3.313], [10.294, 9.558, 2.961], [8.726, 2.942, 2.364], [0.466, 10.337, 8.888], [8.389, 3.516, 7.106], [1.927, 9.14, 1.341], [0.946, 6.048, 10.455], [1.244, 3.278, 9.909], [0.002, 8.119, 7.711], [2.313, 9.587, 7.049], [9.163, 5.41, 1.08], [5.144, 3.591, 8.787], [2.305, 5.161, 8.466], [4.187, 3.229, 0.588], [2.222, 8.045, 8.966], [8.264, 0.447, 3.545], [9.294, 7.957, 0.296], [6.999, 7.677, 7.432], [6.449, 1.625, 2.277], [8.265, 0.233, 0.691], [5.132, 9.795, 4.371], [4.528, 7.803, 2.534], [0.547, 7.198, 2.154], [9.137, 6.057, 6.542], [9.49, 8.199, 5.336], [8.14, 0.729, 6.26], [7.467, 5.499, 8.545], [7.079, 2.657, 4.532], [0.005, 4.742, 3.215]], "Si": [[10.17, 6.74, 0.854], [6.56, 8.906, 8.408], [6.232, 6.196, 7.614], [9.063, 4.5, 2.495], [5.632, 2.927, 10.26], [6.66, 6.308, 2.99], [3.37, 2.825, 4.815], [0.516, 2.253, 5.572], [3.952, 6.158, 2.548], [3.111, 10.196, 0.749], [1.112, 8.649, 2.748], [5.575, 8.215, 0.828], [10.321, 7.241, 6.342], [4.944, 5.361, 5.24], [3.356, 2.543, 1.848], [4.813, 2.82, 7.303], [6.817, 0.516, 7.279], [1.553, 4.326, 3.3], [8.773, 4.93, 7.664], [6.733, 0.551, 1.04], [7.781, 1.934, 3.249], [0.991, 4.737, 9.403], [1.246, 9.1, 8.186], [5.728, 8.805, 3.334], [2.336, 6.908, 4.749], [7.898, 2.415, 5.973]]}}, "run_times": ["melt and quench on the learned potential PET-MAD-S 1.6 (with VASP's single points, to correct its pressure), 6 runs (95 to 98 atoms): 4,738 to 7,248 s each on 4 vCPUs (AMD EPYC).", "r²SCAN+rVV10 relaxation in VASP, 6 runs (95 to 98 atoms): 238 to 445 s each on 16 vCPUs (AMD EPYC).", "r²SCAN response to a field in VASP, 4 runs (95 to 98 atoms): 429 to 1,018 s each on 16 vCPUs (AMD EPYC, Intel Xeon).", "r²SCAN+rVV10 force constants in VASP, 4 runs (95 to 98 atoms): 399 to 556 s each on 16 vCPUs (AMD EPYC, Intel Xeon).", "r²SCAN+rVV10 elastic constants in VASP, 6 runs (95 to 98 atoms): 574 to 1,070 s each on 16 vCPUs (AMD EPYC, Intel Xeon).", "HSE06 levels in VASP, 4 runs (95 to 98 atoms): 98 to 188 s each on 16 vCPUs (AMD EPYC).", "r²SCAN optical spectrum in VASP, 4 runs (95 to 98 atoms): 464 to 480 s each on 16 vCPUs (AMD EPYC)."]}